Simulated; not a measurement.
{"formula": "RbKH2Cl4", "space_group": "I422", "property": "orbital make-up of the electronic states", "method": {"name": "r²SCAN, with Löwdin's projections of the states", "program": "our DFT code", "known_error": "In our tests on 61 crystals, our DFT code and VASP agreed within 0.05 eV on a centre and 1 point on a share nine times in ten, but another choice of orbitals often changes a share by 10 to 60% of itself, and typically moves a centre by 0.1 eV, or by 0.3 for an early metal's d and 0.7 for a metal's p."}, "notes": ["Our DFT code projects the states on free atoms' orbitals, made orthogonal by Löwdin's method, and our own script averages over energy, so counts and shares are approximate.", "A shell's centre is the mean energy of the middle 80% of its filled states, over all its element's atoms, and its marks are the means around their 10% and 90% points. Its count includes its share of the bonds, so a formally empty shell has one too.", "Energies are from the valence-band top, and states are counted down to −12 eV, or −17 for Rb 4p, K 3p and Cl 3p. A shell may have gaps between its marks, so its centre is a mean and needn't be a level. Weight in a distant band can pull a mark far out, and the centre too.", "The shares of the highest filled and the lowest empty state are means over any states that are degenerate with them. Those within 0.3 eV can differ, since a flatter band nearby can outweigh that state.", "These states are calculated without spin–orbit coupling, which would split Rb 4p.", "The remaining notes are on the crystal's structure and ground state.", "The gap of a halide in r²SCAN is typically 25 to 35% too narrow, by our tests."], "caution": "Some of these results are doubtful; see the notes after them.", "structure": {"cell": {"a": 7.017, "c": 8.114}, "sites": [["Rb", "2a", 0, 0, 0], ["K", "2b", 0, 0, 0.5], ["H", "4d", 0, 0.5, 0.25], ["Cl", "8j", 0.1568, 0.6568, 0.25]], "relaxed_in": "r²SCAN", "starting_structure": "a calculated one from the Open Quantum Materials Database"}, "values": {"filled_shells": {"Rb 4p": {"electrons_per_atom": 6.0, "centre_eV": -8.17, "lower_mark_eV": -8.2, "upper_mark_eV": -8.1}, "K 3p": {"electrons_per_atom": 6.0, "centre_eV": -11.31, "lower_mark_eV": -11.4, "upper_mark_eV": -11.3}, "H 1s": {"electrons_per_atom": 0.5, "centre_eV": -4.43, "lower_mark_eV": -4.6, "upper_mark_eV": -4.2}, "Cl 3p": {"electrons_per_atom": 5.6, "centre_eV": -0.87, "lower_mark_eV": -3.4, "upper_mark_eV": -0.2}}, "shares_within_0.3_eV_of_the_valence_band_top_percent": {"Cl 3p": 99, "the rest": 1}, "shares_within_0.3_eV_of_the_conduction_band_bottom_percent": {"H 1s": 3, "Cl 3p": 3, "the rest": 94}, "shares_of_the_highest_filled_state_percent": {"Cl 3p": 100}, "shares_of_the_lowest_empty_state_percent": {"H 1s": 3, "Cl 3p": 1, "the rest": 96}}, "ground_state": {"method": "r²SCAN", "program": "our DFT code", "energy_above_hull_meV_per_atom": 4, "magnetic_order": "none"}, "notes_on_the_results": {"notes": ["The highest energy at which Rb 4p holds most of the states is −8.08 eV, and the next band begins 3.40 eV above that. The highest energy at which K 3p holds most of the states is −11.23 eV, and the next band begins 2.95 eV above that.", "The rest of the states lies in shells that aren't named, such as most elements' outer s, or in no orbital, as between the atoms. At the conduction-band bottom it is so large that the named shells are a poor description. Most metals' empty p shells aren't projected on, so their neighbours' counts and shares take in part of that weight."]}, "run_times": {"this_property": ["Our DFT code, r²SCAN single point with density of states (8 atoms, 5×5×5 k-mesh, 11×11×11 k-mesh for the density of states): 11 s on 16 vCPUs (Intel Xeon)."]}}